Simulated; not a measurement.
{"formula": "Ba2HfF8", "space_group": "Cm", "property": "band gap", "method": {"name": "HSE06, without phonons or spin–orbit coupling, but for the values that name the coupling", "program": "dft"}, "notes": ["The change that spin–orbit coupling makes to the gap is from HSE06 made self-consistent with it."], "caution": "The crystal's structure or ground state is in some doubt; see the notes after the results.", "structure": {"cell": {"a": 6.472, "b": 15.354, "c": 4.185, "beta": 125.24}, "sites": [["Ba", "4b", 0, 0.1666, 0], ["Hf", "2a", 0.4895, 0, 0.0736], ["F", "2a", 0.1767, 0, 0.0805], ["F", "2a", 0.6103, 0, 0.6642], ["F", "4b", 0.0032, 0.271, 0.4946], ["F", "4b", 0.2701, 0.4101, 0.305], ["F", "4b", 0.2982, 0.1046, 0.748]], "relaxed_in": "r²SCAN", "starting_structure": "a calculated one from the Alexandria database"}, "values": {"band_gap_eV": 8.76, "gap_type": "direct", "valence_top_at": "Γ", "conduction_bottom_at": "Γ", "least_direct_gap_eV": 8.76, "band_gap_with_spin_orbit_eV": 8.73, "least_direct_gap_with_spin_orbit_eV": 8.73}, "ground_state": {"method": "r²SCAN", "program": "dft", "energy_above_hull_meV_per_atom": 59, "band_gap_eV": 7.22, "band_gap_with_spin_orbit_eV": 7.19, "magnetic_order": "none"}, "notes_on_the_results": {"notes": ["The remaining notes are on the crystal's structure and ground state.", "The crystal lies 59 meV per atom above another structure of this formula, one built by analogy with a form of Ba₂ZrF₈, in space group Pnma."], "on_the_method": {"known_error": "In our tests on 19 halides to which it gave over 6 eV, HSE06 was 2 eV narrower than the measured gap on average."}}, "run_times": {"this_property": ["HSE06 single point with band energies (11 atoms, 45 k-points, bands at 6 k-points): 16 s on 16 vCPUs (AMD EPYC).", "HSE06 single point (11 atoms, 24 k-points): 6 s on 16 vCPUs (AMD EPYC).", "HSE06+SOC single point (11 atoms, 24 k-points): 49 s on 16 vCPUs (AMD EPYC).", "Together these used 19 vCPU-minutes."]}}